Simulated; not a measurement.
{"formula": "TiMnAl6", "space_group": "P4/mmm", "property": "optical response and colour of a metal", "method": {"name": "r²SCAN", "program": "dft", "known_error": "In our tests on 21 metals, its reflectance near 633 nm missed the measured one by 4 percentage points in the median, but by 19 to 28 in copper, TiN and AuAl₂, and in an earlier test by 38 in VN."}, "notes": ["The spectrum is that of independent particles, without local fields or spin–orbit coupling. The free electrons' damping isn't calculated, but taken as 0.1 eV. The transitions between bands are smeared by 0.1 eV, and their lifetimes, which would smooth peaks and dips, are left out.", "A reflectance is a flat surface's at normal incidence, and the colour is that of its mirror reflection in daylight. They and ε are means over polarisations. The film is free-standing and has that mean ε, and the sunlight is AM1.5G. The sphere is far smaller than the wavelength, and a value for a range is a mean over photon energy.", "These are the figures of the magnetic order that is given, and can change much with that order. The plasma energy and colour can be far off if the moments are false.", "The lowest plasmon is taken as the first energy at which ε₁ rises through zero with an ε₂ under 2, or under 5 if that zero is sharp. The strongest peak of energy loss can lie far higher. Over 8 eV ε₁ often grazes zero, so the plasmon can be many eV wide, and another zero could have counted. Its energy hasn't been tested against measurement.", "The remaining notes are on the crystal's structure and ground state.", "r²SCAN can give a metal moments that are too large, or that the real one lacks, and can choose the wrong order."], "structure": {"cell": {"a": 3.811, "c": 8.181}, "sites": [["Ti", "1a", 0, 0, 0], ["Mn", "1d", 0.5, 0.5, 0.5], ["Al", "1b", 0, 0, 0.5], ["Al", "1c", 0.5, 0.5, 0], ["Al", "4i", 0, 0.5, 0.2574]], "relaxed_in": "r²SCAN", "starting_structure": "a guess, made by putting other elements into another crystal's structure, and relaxing or resizing it with learned potentials"}, "values": {"unscreened_plasma_energy_of_free_electrons_eV": 2.65, "least_unscreened_plasma_energy_over_polarisations_eV": 1.27, "polarisation_of_plasmon_and_onset": "across c", "lowest_plasmon_eV": 16.99, "interband_onset_eV": null, "reflectance_percent": {"450 nm": 58, "550 nm": 60, "633 nm": 56, "650 nm": 55}, "permittivity_at_633_nm": {"ε1": 18, "ε2": 31}, "interband_ε2": {"0.5 eV": 41, "0.75 eV": 31, "1 eV": 30, "1.25 eV": 31, "1.5 eV": 29, "2 eV": 32, "3 eV": 22, "5 eV": 15}, "colour_CIELAB": {"L*": 82, "a*": -3, "b*": 1, "C*": 3}, "sunlight_absorbed_by_an_opaque_piece_percent": 43, "daylight_through_a_10_nm_film_percent": 12, "width_of_hyperbolic_range_eV": 0.0, "absorption_of_a_small_sphere_in_water_um2_per_um3": {"400 to 700 nm": 8.7, "700 to 1350 nm": 3.4}, "mean_interband_ε2_from_800_to_2500_nm": 31}, "ground_state": {"method": "r²SCAN", "program": "dft", "energy_above_hull_meV_per_atom": 0, "magnetic_order": "antiferromagnetic"}, "notes_on_the_results": {"notes": ["The free electrons' plasma energy is 2.65 eV (3.1 across c and 1.3 along c). The plasmon is given for light polarised across c, where the crystal conducts best. That polarisation's ε₁ first rises through zero at 0.46 eV, but with an ε₂ of 50 that is too damped to count as a plasmon. The lowest zero that is sharp, or has little loss, is the plasmon at 16.99 eV.", "Up to 8 eV, the mean ε₂ of the transitions between bands has a local peak of 37 at 2.2 eV. For light polarised across c, the ε₂ of the transitions between bands is already over 1 at 0.3 eV, the lowest energy that is looked at, so no onset is given. A clear window, in which it stays under 1 just above the plasmon, is looked for only where the plasmon lies under 5 eV.", "At 633 nm, depending on the polarisation, it reflects 55% across c and 58% along c, a contrast of 3 points.", "The absorption of a small sphere of it in water has no strong, clear peak between 0.5 and 5 eV, but rises to 35 μm² per μm³ by 5 eV. The sphere's plasmon needs ε₁ near −3.5 and a small ε₂.", "From 2.73 eV to 3.19 eV, ε₁ is negative for one polarisation and positive for another, and that is the widest of several such stretches. But to count as hyperbolic it has to be larger in size than ε₂ in both, and no such range is 0.05 eV wide. Within that stretch it comes nearest at 3.02 eV, where ε is 3.1 + 23i across c and −2.7 + 21i along c."]}, "run_times": {"this_property": ["r²SCAN single point with independent-particle optics (16 atoms, 392 k-points, 140 bands, k·p interpolation between the k-points, spin-polarised): 60 s on 16 vCPUs (AMD EPYC)."]}}